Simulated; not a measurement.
{"formula": "Y3Ni4Sn2", "space_group": "C2/m", "property": "Bader charges", "method": {"name": "r²SCAN, with Bader's analysis of the density", "program": "our DFT code", "known_error": "In our tests on over 100 crystals, our DFT code's and VASP's mean charges of an element differed by 0.01 e in the median, and by about 0.3 e at most, in perchlorates, where our DFT code's match a calculation with all the electrons."}, "notes": ["Sites are numbered by element in the order of the structure's list, and are given only where an element's atoms differ by 0.05 e or more.", "A Bader charge is not an oxidation state: in a salt it's usually smaller, and in an alloy it also counts how the atoms share the space.", "Our own script averages the atoms' charges, and gives any maximum of the density on a bond between two like atoms of a non-metal or metalloid to those atoms.", "Electrons between the atoms, as in an electride, count as an atom's unless the density has a maximum there.", "The values leave out spin–orbit coupling."], "structure": {"cell": {"a": 9.851, "b": 4.242, "c": 8.378, "beta": 95.9}, "sites": [["Y", "2a", 0, 0, 0], ["Y", "4i", 0.3712, 0, 0.6172], ["Ni", "4i", 0.0764, 0, 0.6215], ["Ni", "4i", 0.2665, 0, 0.9172], ["Sn", "4i", 0.3274, 0, 0.2197]], "relaxed_in": "r²SCAN", "starting_structure": "a calculated one from the Alexandria database"}, "values": {"mean_charges_e": {"Y": 1.62, "Ni": -0.9, "Sn": -0.63}, "charges_of_unlike_sites_e": {"Y1": 1.69, "Y2": 1.58, "Ni1": -1.01, "Ni2": -0.79}, "mean_basin_volumes_Å3": {"Y": 16.3, "Ni": 18.4, "Sn": 25.7}}, "ground_state": {"method": "r²SCAN", "program": "our DFT code", "energy_above_hull_meV_per_atom": 76, "magnetic_order": "none"}, "run_times": {"this_property": ["Our DFT code, r²SCAN single point with Bader charges (9 atoms, 480 k-points): 16 s on 16 vCPUs (AMD EPYC)."]}}